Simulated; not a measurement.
{"material": "GaN with Ca on 8.33% of the cation sites and Hf on 8.33% of the cation sites, as a (0001) film at -2% biaxial strain", "series": ["GaN with 4 X on cation sites and 4 Hf on cation sites, in a cell of 48 formula units, as a film at -2% strain: the element X changes", "GaN with 4 Ca on cation sites and 4 X on cation sites, in a cell of 48 formula units, as a film at -2% strain: the element X changes", "GaN with 4 Ca on cation sites and 4 Hf on cation sites, in a cell of 48 formula units, as a film: the strain changes", "GaN with n Ca on cation sites and n Hf on cation sites, in a cell of 48 formula units, as a film at -2% strain: the number n changes"], "method": "Plane-wave PAW DFT in our DFT code, with static nuclei, in a neutral periodic cell of 48 formula units, Ga40Ca4Hf4N48. Structures were searched with the learned potential PET-MAD, which also proposed the steps, and relaxed on r²SCAN+rVV10's forces at the k-point (¼, ¼, ¼). Values in r²SCAN, PBEsol and LDA are each relaxed again in that functional, on its own lattice, and HSE06's are single points on the r²SCAN+rVV10 structures. Energies, gaps and charges are taken on four k-points that include Γ, after a search for lower electronic states, which also tries spin in the main method, and in the others if the gap is narrow. A gap is between the last filled and the first empty level there, a defect's included. The smooth cutoff is centred at 570 eV, or 510 eV in HSE06. The film is a bulk cell with no surfaces, whose plane is held at this strain from the same composition's stress-free wurtzite phase (positive is tensile). Its height is free. The cations are in one fixed quasi-random arrangement. Coordinations are Hoppe's effective ones, with their weighted bond lengths. The layered structure is the wurtzite's own cell, relaxed with each column's mean buckling held at zero, so it needn't be a minimum. Two cells' levels are lined up by the mean electrostatic potential at their N atoms. There is no vibrational, surface or interface energy.", "known_errors": ["The checks against measurements give mean differences, for r²SCAN+rVV10 unless another method is named. Our marks were set beforehand. A value's is in brackets, and changes between compositions or stresses have to be within 50% of their size, with 80% going the right way.", "The lattice constant a, against AlScN and GaScN films: 0.8% off on 13 values (mark 1%); the changes are 31% off; 9 of 9 go the right way. This met our marks.", "The ratio c/a, against AlScN, AlBN, GaScN and ZnMgO films: 0.9% off on 20 values (mark 1.5%); the changes are 33% off; 12 of 12 go the right way. This met our marks.", "The HSE06 gap, against AlScN, AlBN, AlYN and ZnMgO films: 12% off on 13 values (mark 10%); the changes are 39% off; 7 of 8 go the right way. This missed our marks.", "The dopant's share past which rock salt is lower than wurtzite, against where it first appears in films: 33% off on 4 values (mark 25%). This missed our marks. It's 49% against 35 to 40% in AlScN, 37% against 58% in ZnMgO, and 19% against 30% in AlCrN.", "Other dopants weren't checked, nor the effects of vacancies or strain.", "VASP's r²SCAN+rVV10 differs by 1% on 7 energies (of 339 meV per formula unit on average).", "In undoped crystals, on 33 energies (of 350 meV per formula unit on average), the differences from the RPA are 3% for r²SCAN+rVV10, 5% for r²SCAN, 9% for PBEsol, 6% for LDA and 4% for HSE06.", "A doped cell's stress-free phases are searched twice, the second time harder. So a lower form may remain.", "Another quasi-random arrangement of the dopants changed 36 energies between phases by 5% on average, and 27 meV per formula unit at most."], "energy_over_the_wurtzite_phase_meV_per_formula_unit": {"layered hexagonal (held flat)": {"r²SCAN+rVV10": 544.7, "r²SCAN": 531.1, "PBEsol": 514.6, "LDA": 540.3, "HSE06": 542.3, "methods_agree_on_the_sign": "yes"}}, "lowest_of_these": {"r²SCAN+rVV10": "wurtzite", "r²SCAN": "wurtzite", "PBEsol": "wurtzite", "LDA": "wurtzite", "HSE06": "wurtzite"}, "changes": {"from": "GaN with Ca on 8.33% of the cation sites and Hf on 8.33% of the cation sites, as a (0001) film at 0% biaxial strain", "the layered hexagonal (held flat) phase's energy over the wurtzite phase's, in meV per formula unit": {"r²SCAN+rVV10": 104.6, "r²SCAN": 93.9, "PBEsol": 99.5, "LDA": 107.3, "HSE06": 95.7, "methods_agree_on_the_sign": "yes"}, "the wurtzite phase's gap, in eV": {"r²SCAN+rVV10": 0.09, "r²SCAN": 0.09, "PBEsol": 0.09, "LDA": 0.09, "HSE06": 0.09, "methods_agree_on_the_sign": "yes"}, "the wurtzite phase's last filled and first empty levels, in eV": {"HSE06": [0.02, 0.11]}}, "phases": {"wurtzite": {"search": "PET-MAD relaxed 17 starts, of which 17 kept this phase, and r²SCAN+rVV10 refined 1.", "r²SCAN+rVV10": {"a_A": 3.197, "c_A": 5.3, "c_over_a": 1.658, "mean_u": 0.3752, "least_and_most_buckling_of_a_column_A": [0.38, 0.75], "volume_per_cation_site_A3": 23.46, "by_element": {"Ga": {"coordination": 3.9, "bond_A": 1.936, "bader_charge_e": 1.65}, "Ca": {"coordination": 4.0, "bond_A": 2.244, "bader_charge_e": 1.45}, "Hf": {"coordination": 4.1, "bond_A": 2.042, "bader_charge_e": 2.33}, "N": {"coordination": 3.8, "bond_A": 1.951, "bader_charge_e": -1.69}}, "mean_stress_in_the_plane_GPa": -7.5}, "r²SCAN": {"a_A": 3.204, "c_A": 5.311}, "PBEsol": {"a_A": 3.201, "c_A": 5.307}, "LDA": {"a_A": 3.171, "c_A": 5.26}, "gap_eV": {"r²SCAN+rVV10": 2.15, "r²SCAN": 2.15, "PBEsol": 1.7, "LDA": 1.9, "HSE06": 3.03}}, "layered hexagonal (held flat)": {"r²SCAN+rVV10": {"a_A": 3.197, "c_A": 5.313, "c_over_a": 1.662, "mean_u": 0.5, "least_and_most_buckling_of_a_column_A": [0.0, 0.0], "volume_per_cation_site_A3": 23.51, "by_element": {"Ga": {"coordination": 3.1, "bond_A": 1.84, "bader_charge_e": 1.66}, "Ca": {"coordination": 4.0, "bond_A": 2.187, "bader_charge_e": 1.4}, "Hf": {"coordination": 4.0, "bond_A": 2.022, "bader_charge_e": 2.37}, "N": {"coordination": 3.0, "bond_A": 1.861, "bader_charge_e": -1.7}}, "mean_stress_in_the_plane_GPa": -23.7}, "r²SCAN": {"a_A": 3.204, "c_A": 5.396}, "PBEsol": {"a_A": 3.201, "c_A": 5.337}, "LDA": {"a_A": 3.171, "c_A": 5.273}, "gap_eV": {"r²SCAN+rVV10": 1.93, "r²SCAN": 1.89, "PBEsol": 1.5, "LDA": 1.67, "HSE06": 2.81}, "last_filled_and_first_empty_levels'_shifts_from_the_wurtzite_phase_eV": {"HSE06": [0.07, -0.15]}}}, "r²SCAN+rVV10_structure_of_the_wurtzite_phase": {"cell_A": [[9.591, 0.0, 0.0], [0.0, 11.075, 0.0], [0.0, 0.0, 10.599]], "fractional_positions": {"Ga": "0.9986 0.9999 0.9984; 0.1644 0.2466 0.9957; 0.0007 0.1629 0.2492; 0.1608 0.4062 0.2515; 0.9990 0.9991 0.5011; 0.1623 0.2499 0.5005; 0.9978 0.1659 0.7482; 0.1652 0.4115 0.7470; 0.0059 0.5016 0.9940; 0.1563 0.7562 0.0040; 0.9992 0.6704 0.2561; 0.1609 0.9249 0.2514; 0.9957 0.5015 0.5084; 0.1599 0.7563 0.5007; 0.0000 0.6675 0.7471; 0.1598 0.9171 0.7528; 0.3306 0.9973 0.9963; 0.5002 0.2530 0.0020; 0.3312 0.1705 0.2442; 0.5039 0.4044 0.2517; 0.5027 0.2460 0.4954; 0.3318 0.1586 0.7519; 0.3282 0.4911 0.0142; 0.5024 0.7507 0.9997; 0.5034 0.9284 0.2561; 0.5048 0.7541 0.5040; 0.4982 0.9148 0.7487; 0.8322 0.2520 0.9907; 0.6685 0.1611 0.2546; 0.6713 0.9973 0.5032; 0.8349 0.2464 0.5035; 0.6659 0.1649 0.7421; 0.8367 0.4174 0.7517; 0.6656 0.5008 0.9952; 0.8398 0.7503 0.9929; 0.8367 0.9224 0.2557; 0.6754 0.5003 0.5090; 0.8375 0.7527 0.5068; 0.6722 0.6704 0.7469; 0.8392 0.9153 0.7481", "Ca": "0.3347 0.0105 0.5011; 0.5019 0.4027 0.7533; 0.3301 0.6685 0.7718; 0.6649 0.0051 0.9908", "Hf": "0.3278 0.6713 0.2259; 0.3307 0.4972 0.4847; 0.8387 0.4133 0.2483; 0.6715 0.6735 0.2531", "N": "0.9972 0.0030 0.1840; 0.1608 0.2476 0.1805; 0.9987 0.1655 0.4349; 0.1467 0.4139 0.4332; 0.9989 0.0041 0.6849; 0.1649 0.2456 0.6869; 0.9975 0.1665 0.9342; 0.1681 0.4139 0.9364; 0.0089 0.5058 0.1825; 0.1494 0.7609 0.1887; 0.9966 0.6629 0.4385; 0.1480 0.9117 0.4283; 0.0015 0.4988 0.6912; 0.1492 0.7592 0.6800; 0.0041 0.6640 0.9344; 0.1628 0.9173 0.9410; 0.3324 0.0017 0.1883; 0.5056 0.2436 0.1870; 0.3300 0.2002 0.4202; 0.5190 0.4151 0.4364; 0.3272 0.9939 0.7098; 0.4953 0.2187 0.6703; 0.3342 0.1677 0.9403; 0.4954 0.4219 0.9656; 0.3317 0.4853 0.2077; 0.5064 0.7638 0.1865; 0.3329 0.6774 0.4277; 0.5201 0.9089 0.4331; 0.3152 0.4917 0.6673; 0.5159 0.7544 0.6814; 0.3274 0.6624 0.9983; 0.4782 0.9018 0.9295; 0.6716 0.0001 0.2024; 0.8334 0.2431 0.1810; 0.6716 0.1651 0.4383; 0.8359 0.4141 0.4408; 0.6714 0.9969 0.6912; 0.8343 0.2522 0.6862; 0.6635 0.1966 0.9203; 0.8370 0.4215 0.9412; 0.6641 0.5000 0.1868; 0.8421 0.7556 0.1831; 0.6729 0.6646 0.4436; 0.8360 0.9150 0.4406; 0.6861 0.5086 0.6865; 0.8372 0.7507 0.6881; 0.6683 0.6672 0.9393; 0.8536 0.9066 0.9276"}}, "run_times": ["one phase's search with PET-MAD, and its r²SCAN+rVV10 relaxations in our DFT code, 2 runs (96 atoms): 164 to 290 s each on 8 vCPUs (AMD EPYC).", "one phase's r²SCAN+rVV10 relaxations in our DFT code as a clamped film, with starts and steps from PET-MAD (96 atoms): 164 s on 8 vCPUs (AMD EPYC).", "one route's r²SCAN+rVV10 relaxations and elastic bands in our DFT code, with starts and steps from PET-MAD (96 atoms): 992 s on 8 vCPUs (AMD EPYC 9755).", "r²SCAN+rVV10 single points in our DFT code, with a search for lower electronic states and Bader charges (96 atoms): 758 s on 8 vCPUs (AMD EPYC 9755).", "the phases, bands and saddle relaxed again in r²SCAN, in our DFT code, with steps from PET-MAD (96 atoms): 1,054 s on 8 vCPUs (AMD EPYC 9755).", "r²SCAN single points in our DFT code, with a search for lower electronic states (96 atoms): 381 s on 8 vCPUs (AMD EPYC 9755).", "the phases, bands and saddle relaxed again in PBEsol, in our DFT code, with steps from PET-MAD (96 atoms): 625 s on 8 vCPUs (AMD EPYC 9755).", "PBEsol single points in our DFT code, with a search for lower electronic states (96 atoms): 103 s on 8 vCPUs (AMD EPYC 9755).", "the phases, bands and saddle relaxed again in LDA, in our DFT code, with steps from PET-MAD (96 atoms): 525 s on 8 vCPUs (AMD EPYC 9755).", "LDA single points in our DFT code, with a search for lower electronic states (96 atoms): 89 s on 8 vCPUs (AMD EPYC 9755).", "HSE06 single points in our DFT code, with a search for lower electronic states (96 atoms): 35 s on one H100."]}